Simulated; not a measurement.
{"material": "amorphous Sc₀.₉Al₀.₁O₁.₂₉N₀.₁₄ on 4H-SiC", "family": "amorphous insulators on GaN and silicon carbide", "design": {"channel": "4H-SiC", "host": "Sc", "guest": "Al", "share": 0.1, "nitrogen": 0.1}, "what": "one periodic stack of amorphous Sc₀.₉Al₀.₁O₁.₂₉N₀.₁₄ and 4H-SiC(0001), with two interfaces", "formula": "Al4Sc37C120H24N7O63Si120", "method": "Quenched from the melt with the learned potential PET-MAD, and partly relaxed in r²SCAN with the channel's inner planes held. The barriers use this stack's line-up, HSE06 edges for the channel, and dielectric-dependent PBE0 edges for the vibrating glass. The channel is two mirrored halves, whose backs are capped with hydrogen and face each other across a gap.", "check_against_measurements": {"summary": "Barriers for holes were compared with 18 photoemission values from three groups, mostly of simple oxides on GaN. A change of insulator within one group's values was 0.63 eV off, against 1.03 eV for predicting no change, but among the metal oxides alone it was hardly better than predicting no change. Barriers for electrons failed the same check (1.6 eV off, no better than no change), and oxynitrides, the interface's own dipole and the other properties are unchecked.", "properties": {"barrier for holes": {"bar": "missed, with an error in a change of 0.63 eV, where 0.5 was allowed and predicting no change gives 1.03", "least_change_taken_as_resolved": "0.65 eV"}}, "failed": {"barrier for electrons": "an error in a change of 1.63 eV, against a bar of 0.50 and 1.60 for predicting no change"}}, "known_limit": "Against 12 measured cases on GaN and SiC, ten of this method's conduction edges were within about 0.8 eV, as often high as low. MgO's was about 3 eV too low, and that of an oxide of Al and Ti 1.5 eV too high. So a change in the barrier for electrons between insulators was no better than predicting none.", "caveats": ["By our own rule, a cell is partly crystallised if its cations' strongest Bragg peak is over half a perfect crystal's. Glassy ones have 0.15 to 0.4 of it, and some lie between.", "The hybrid's gaps of these glasses can miss those of real films by about 2 eV either way. Silica's is 9.9 eV against a measured 8.9 (Afanas'ev and Stesmans, 2000), and MgO's barriers on GaN are 2.3 eV for holes and 0.1 for electrons, against a measured 1.2 and 2.8 (Supardan and colleagues, 2019)."], "quench_ps": 13.8, "partly_crystallised": false, "strongest_bragg_peak_of_the_cations": 0.23, "barriers_ev": {"electrons": 0.477, "holes": 1.39}, "r2scan_gap_at_one_k_point_ev": 2.593, "largest_force_left_ev_angstrom": 0.076, "structure_from_learned_potential": {"lattice_angstrom": [[9.228, 5.328, 0.0], [-9.228, 5.328, 0.0], [0.0, 0.0, 43.574]], "sites_fractional": [["Si", 0.9982, 0.5055, 0.6294], ["Si", 0.1663, 0.8342, 0.6293], ["Si", 1.0, 0.0039, 0.6279], ["Si", 0.1672, 0.3363, 0.63], ["Si", 0.3312, 0.6668, 0.6288], ["Si", 0.3303, 0.1679, 0.6298], ["Si", 0.4953, 0.5003, 0.6284], ["Si", 0.6654, 0.8393, 0.6279], ["Si", 0.4947, 0.0003, 0.628], ["Si", 0.6595, 0.3315, 0.6305], ["Si", 0.8277, 0.6713, 0.6291], ["Si", 0.8332, 0.1718, 0.6292], ["C", 0.1657, 0.6685, 0.6144], ["C", 0.33, 0.0019, 0.6146], ["C", 0.1662, 0.1698, 0.6146], ["C", 0.3307, 0.5012, 0.6143], ["C", 0.4967, 0.8347, 0.6143], ["C", 0.4967, 0.3336, 0.6148], ["C", 0.6626, 0.6694, 0.6146], ["C", 0.8337, 0.0048, 0.6141], ["C", 0.664, 0.1678, 0.615], ["C", 0.8278, 0.5015, 0.6159], ["C", 0.9985, 0.8344, 0.6151], ["C", 0.0002, 0.3379, 0.6156], ["Si", 0.1665, 0.6668, 0.5712], ["Si", 0.3326, 0.0004, 0.5712], ["Si", 0.1669, 0.1675, 0.5712], ["Si", 0.3326, 0.5, 0.5711], ["Si", 0.4993, 0.8334, 0.571], ["Si", 0.4994, 0.3331, 0.5714], ["Si", 0.666, 0.667, 0.5711], ["Si", 0.8335, 0.0012, 0.5709], ["Si", 0.6663, 0.1671, 0.5714], ["Si", 0.832, 0.5, 0.5717], ["Si", 0.9998, 0.8332, 0.5713], ["Si", 0.0003, 0.3342, 0.5716], ["C", 0.1667, 0.5, 0.5568], ["C", 0.3333, 0.8333, 0.5568], ["C", 0.1667, 1.0, 0.5568], ["C", 0.3333, 0.3333, 0.5568], ["C", 0.5, 0.6667, 0.5568], ["C", 0.5, 0.1667, 0.5568], ["C", 0.6667, 0.5, 0.5568], ["C", 0.8333, 0.8333, 0.5568], ["C", 0.6667, 1.0, 0.5568], ["C", 0.8333, 0.3333, 0.5568], ["C", 0.0, 0.6667, 0.5568], ["C", 0.0, 0.1667, 0.5568], ["Si", 0.1667, 0.5, 0.5133], ["Si", 0.3333, 0.8333, 0.5133], ["Si", 0.1667, 1.0, 0.5133], ["Si", 0.3333, 0.3333, 0.5133], ["Si", 0.5, 0.6667, 0.5133], ["Si", 0.5, 0.1667, 0.5133], ["Si", 0.6667, 0.5, 0.5133], ["Si", 0.8333, 0.8333, 0.5133], ["Si", 0.6667, 1.0, 0.5133], ["Si", 0.8333, 0.3333, 0.5133], ["Si", 0.0, 0.6667, 0.5133], ["Si", 0.0, 0.1667, 0.5133], ["C", 0.1667, 0.6667, 0.4989], ["C", 0.3333, 0.0, 0.4989], ["C", 0.1667, 0.1667, 0.4989], ["C", 0.3333, 0.5, 0.4989], ["C", 0.5, 0.8333, 0.4989], ["C", 0.5, 0.3333, 0.4989], ["C", 0.6667, 0.6667, 0.4989], ["C", 0.8333, 0.0, 0.4989], ["C", 0.6667, 0.1667, 0.4989], ["C", 0.8333, 0.5, 0.4989], ["C", 0.0, 0.8333, 0.4989], ["C", 0.0, 0.3333, 0.4989], ["Si", 0.1667, 0.6667, 0.4555], ["Si", 0.3333, 0.0, 0.4555], ["Si", 0.1667, 0.1667, 0.4555], ["Si", 0.3333, 0.5, 0.4555], ["Si", 0.5, 0.8333, 0.4555], ["Si", 0.5, 0.3333, 0.4555], ["Si", 0.6667, 0.6667, 0.4555], ["Si", 0.8333, 0.0, 0.4555], ["Si", 0.6667, 0.1667, 0.4555], ["Si", 0.8333, 0.5, 0.4555], ["Si", 0.0, 0.8333, 0.4555], ["Si", 0.0, 0.3333, 0.4555], ["C", 1.0, 0.5, 0.4412], ["C", 0.1667, 0.8333, 0.4412], ["C", 0.0, 0.0, 0.4412], ["C", 0.1667, 0.3333, 0.4412], ["C", 0.3333, 0.6667, 0.4412], ["C", 0.3333, 0.1667, 0.4412], ["C", 0.5, 0.5, 0.4412], ["C", 0.6667, 0.8333, 0.4412], ["C", 0.5, 1.0, 0.4412], ["C", 0.6667, 0.3333, 0.4412], ["C", 0.8333, 0.6667, 0.4412], ["C", 0.8333, 0.1667, 0.4412], ["Si", 1.0, 0.5, 0.3978], ["Si", 0.1667, 0.8333, 0.3978], ["Si", 0.0, 0.0, 0.3978], ["Si", 0.1667, 0.3333, 0.3978], ["Si", 0.3333, 0.6667, 0.3978], ["Si", 0.3333, 0.1667, 0.3978], ["Si", 0.5, 0.5, 0.3978], ["Si", 0.6667, 0.8333, 0.3978], ["Si", 0.5, 1.0, 0.3978], ["Si", 0.6667, 0.3333, 0.3978], ["Si", 0.8333, 0.6667, 0.3978], ["Si", 0.8333, 0.1667, 0.3978], ["C", 0.1667, 0.6667, 0.3833], ["C", 0.3333, 0.0, 0.3833], ["C", 0.1667, 0.1667, 0.3833], ["C", 0.3333, 0.5, 0.3833], ["C", 0.5, 0.8333, 0.3833], ["C", 0.5, 0.3333, 0.3833], ["C", 0.6667, 0.6667, 0.3833], ["C", 0.8333, 0.0, 0.3833], ["C", 0.6667, 0.1667, 0.3833], ["C", 0.8333, 0.5, 0.3833], ["C", 0.0, 0.8333, 0.3833], ["C", 0.0, 0.3333, 0.3833], ["H", 0.1667, 0.6667, 0.3587], ["H", 0.3333, 0.0, 0.3587], ["H", 0.1667, 0.1667, 0.3587], ["H", 0.3333, 0.5, 0.3587], ["H", 0.5, 0.8333, 0.3587], ["H", 0.5, 0.3333, 0.3587], ["H", 0.6667, 0.6667, 0.3587], ["H", 0.8333, 0.0, 0.3587], ["H", 0.6667, 0.1667, 0.3587], ["H", 0.8333, 0.5, 0.3587], ["H", 0.0, 0.8333, 0.3587], ["H", 0.0, 0.3333, 0.3587], ["Si", 0.0025, 0.5007, 0.0014], ["Si", 0.1697, 0.8337, 0.0015], ["Si", 0.0019, 0.9997, 0.0002], ["Si", 0.1716, 0.3344, 0.999], ["Si", 0.3302, 0.6632, 0.999], ["Si", 0.3366, 0.1702, 0.9997], ["Si", 0.5044, 0.5038, 0.9994], ["Si", 0.6657, 0.8355, 0.9997], ["Si", 0.5006, 0.999, 0.9994], ["Si", 0.6684, 0.3319, 0.9994], ["Si", 0.8346, 0.6689, 0.0004], ["Si", 0.8365, 0.1666, 0.9989], ["C", 0.1681, 0.6668, 0.0152], ["C", 0.3364, 0.0035, 0.0141], ["C", 0.1686, 0.1675, 0.014], ["C", 0.3346, 0.5001, 0.0139], ["C", 0.4975, 0.8314, 0.0139], ["C", 0.5022, 0.3345, 0.0139], ["C", 0.669, 0.6702, 0.0143], ["C", 0.835, 0.0004, 0.0139], ["C", 0.6687, 0.1649, 0.0136], ["C", 0.8345, 0.5011, 0.0143], ["C", 0.0019, 0.834, 0.0144], ["C", 0.0032, 0.3325, 0.0135], ["Si", 0.1671, 0.6666, 0.0582], ["Si", 0.3344, 0.0012, 0.0578], ["Si", 0.1672, 0.1672, 0.0577], ["Si", 0.3334, 0.5, 0.0574], ["Si", 0.4993, 0.8327, 0.0575], ["Si", 0.5002, 0.3334, 0.0575], ["Si", 0.6669, 0.6672, 0.0577], ["Si", 0.8334, 0.0001, 0.0576], ["Si", 0.667, 0.1662, 0.0574], ["Si", 0.8332, 0.5002, 0.0577], ["Si", 1.0, 0.8333, 0.0579], ["Si", 0.0007, 0.3328, 0.0575], ["C", 0.1667, 0.5, 0.0721], ["C", 0.3333, 0.8333, 0.0721], ["C", 0.1667, 1.0, 0.0721], ["C", 0.3333, 0.3333, 0.0721], ["C", 0.5, 0.6667, 0.0721], ["C", 0.5, 0.1667, 0.0721], ["C", 0.6667, 0.5, 0.0721], ["C", 0.8333, 0.8333, 0.0721], ["C", 0.6667, 1.0, 0.0721], ["C", 0.8333, 0.3333, 0.0721], ["C", 0.0, 0.6667, 0.0721], ["C", 0.0, 0.1667, 0.0721], ["Si", 0.1667, 0.5, 0.1156], ["Si", 0.3333, 0.8333, 0.1156], ["Si", 0.1667, 1.0, 0.1156], ["Si", 0.3333, 0.3333, 0.1156], ["Si", 0.5, 0.6667, 0.1156], ["Si", 0.5, 0.1667, 0.1156], ["Si", 0.6667, 0.5, 0.1156], ["Si", 0.8333, 0.8333, 0.1156], ["Si", 0.6667, 1.0, 0.1156], ["Si", 0.8333, 0.3333, 0.1156], ["Si", 0.0, 0.6667, 0.1156], ["Si", 0.0, 0.1667, 0.1156], ["C", 0.1667, 0.6667, 0.13], ["C", 0.3333, 0.0, 0.13], ["C", 0.1667, 0.1667, 0.13], ["C", 0.3333, 0.5, 0.13], ["C", 0.5, 0.8333, 0.13], ["C", 0.5, 0.3333, 0.13], ["C", 0.6667, 0.6667, 0.13], ["C", 0.8333, 0.0, 0.13], ["C", 0.6667, 0.1667, 0.13], ["C", 0.8333, 0.5, 0.13], ["C", 0.0, 0.8333, 0.13], ["C", 0.0, 0.3333, 0.13], ["Si", 0.1667, 0.6667, 0.1734], ["Si", 0.3333, 0.0, 0.1734], ["Si", 0.1667, 0.1667, 0.1734], ["Si", 0.3333, 0.5, 0.1734], ["Si", 0.5, 0.8333, 0.1734], ["Si", 0.5, 0.3333, 0.1734], ["Si", 0.6667, 0.6667, 0.1734], ["Si", 0.8333, 0.0, 0.1734], ["Si", 0.6667, 0.1667, 0.1734], ["Si", 0.8333, 0.5, 0.1734], ["Si", 0.0, 0.8333, 0.1734], ["Si", 0.0, 0.3333, 0.1734], ["C", 1.0, 0.5, 0.1877], ["C", 0.1667, 0.8333, 0.1877], ["C", 0.0, 0.0, 0.1877], ["C", 0.1667, 0.3333, 0.1877], ["C", 0.3333, 0.6667, 0.1877], ["C", 0.3333, 0.1667, 0.1877], ["C", 0.5, 0.5, 0.1877], ["C", 0.6667, 0.8333, 0.1877], ["C", 0.5, 1.0, 0.1877], ["C", 0.6667, 0.3333, 0.1877], ["C", 0.8333, 0.6667, 0.1877], ["C", 0.8333, 0.1667, 0.1877], ["Si", 1.0, 0.5, 0.2311], ["Si", 0.1667, 0.8333, 0.2311], ["Si", 0.0, 0.0, 0.2311], ["Si", 0.1667, 0.3333, 0.2311], ["Si", 0.3333, 0.6667, 0.2311], ["Si", 0.3333, 0.1667, 0.2311], ["Si", 0.5, 0.5, 0.2311], ["Si", 0.6667, 0.8333, 0.2311], ["Si", 0.5, 1.0, 0.2311], ["Si", 0.6667, 0.3333, 0.2311], ["Si", 0.8333, 0.6667, 0.2311], ["Si", 0.8333, 0.1667, 0.2311], ["C", 0.1667, 0.6667, 0.2456], ["C", 0.3333, 0.0, 0.2456], ["C", 0.1667, 0.1667, 0.2456], ["C", 0.3333, 0.5, 0.2456], ["C", 0.5, 0.8333, 0.2456], ["C", 0.5, 0.3333, 0.2456], ["C", 0.6667, 0.6667, 0.2456], ["C", 0.8333, 0.0, 0.2456], ["C", 0.6667, 0.1667, 0.2456], ["C", 0.8333, 0.5, 0.2456], ["C", 0.0, 0.8333, 0.2456], ["C", 0.0, 0.3333, 0.2456], ["H", 0.1667, 0.6667, 0.2702], ["H", 0.3333, 0.0, 0.2702], ["H", 0.1667, 0.1667, 0.2702], ["H", 0.3333, 0.5, 0.2702], ["H", 0.5, 0.8333, 0.2702], ["H", 0.5, 0.3333, 0.2702], ["H", 0.6667, 0.6667, 0.2702], ["H", 0.8333, 0.0, 0.2702], ["H", 0.6667, 0.1667, 0.2702], ["H", 0.8333, 0.5, 0.2702], ["H", 0.0, 0.8333, 0.2702], ["H", 0.0, 0.3333, 0.2702], ["Sc", 0.6685, 0.0309, 0.931], ["Sc", 0.9473, 0.4441, 0.8095], ["O", 0.6427, 0.3207, 0.6685], ["O", 0.5172, 0.3147, 0.7279], ["Sc", 0.6612, 0.6781, 0.9381], ["O", 0.489, 0.4962, 0.6659], ["O", 0.9884, 0.6192, 0.7817], ["O", 0.3021, 0.7909, 0.7843], ["Sc", 0.8315, 0.4971, 0.9406], ["Sc", 0.4568, 0.1461, 0.7011], ["Sc", 0.7748, 0.853, 0.8672], ["O", 0.7892, 0.7062, 0.7801], ["Sc", 0.9292, 0.7283, 0.8172], ["Al", 0.5422, 0.7355, 0.7398], ["Sc", 0.1629, 0.6116, 0.7579], ["O", 0.9644, 0.5001, 0.9061], ["N", 0.6995, 0.9069, 0.7257], ["O", 0.3734, 0.3703, 0.9026], ["Sc", 0.8734, 0.3598, 0.7001], ["O", 0.1641, 0.221, 0.7843], ["O", 0.7237, 0.1868, 0.7234], ["O", 0.6625, 0.8412, 0.9619], ["O", 0.0796, 0.3121, 0.9028], ["O", 0.8481, 0.2733, 0.8403], ["Sc", 0.6355, 0.0415, 0.7579], ["O", 0.4959, 0.9061, 0.9034], ["O", 0.5884, 0.682, 0.8944], ["O", 0.8436, 0.1595, 0.9608], ["O", 0.1276, 0.0982, 0.9049], ["O", 0.4956, 0.9879, 0.9615], ["O", 0.2548, 0.6483, 0.8993], ["O", 0.6309, 0.9116, 0.8513], ["Sc", 0.5498, 0.0515, 0.8671], ["O", 0.1802, 0.3374, 0.6678], ["O", 0.1846, 0.3342, 0.9599], ["O", 0.2534, 0.337, 0.7272], ["O", 0.2524, 0.0724, 0.7275], ["N", 0.6003, 0.8076, 0.7799], ["O", 0.9855, 0.0858, 0.7258], ["Sc", 0.4655, 0.8183, 0.8112], ["O", 0.1537, 0.767, 0.7269], ["Sc", 0.2775, 0.9293, 0.8089], ["Sc", 0.0485, 0.2735, 0.7538], ["Sc", 0.8393, 0.9171, 0.7611], ["O", 0.9421, 0.8222, 0.7251], ["O", 0.8102, 0.9748, 0.908], ["O", 0.1135, 0.8823, 0.8403], ["Sc", 0.2687, 0.4156, 0.8116], ["N", 0.5055, 0.5076, 0.9605], ["O", 0.8443, 0.1109, 0.7766], ["Sc", 0.1711, 0.9928, 0.9363], ["Sc", 0.1252, 0.4849, 0.9284], ["O", 0.004, 0.4994, 0.9639], ["O", 0.4687, 0.9766, 0.7229], ["Sc", 0.6057, 0.6374, 0.8051], ["N", 0.5644, 0.0545, 0.809], ["O", 0.0449, 0.4296, 0.7278], ["O", 0.968, 0.5803, 0.8448], ["Sc", 0.5633, 0.2496, 0.8115], ["Sc", 0.8379, 0.8809, 0.6944], ["Al", 0.2011, 0.2656, 0.8854], ["Sc", 0.9827, 0.6823, 0.6941], ["O", 0.3072, 0.6539, 0.9613], ["N", 0.823, 0.5122, 0.7158], ["O", 0.1709, 0.8258, 0.667], ["O", 0.2076, 0.2631, 0.8457], ["O", 0.5566, 0.5958, 0.7214], ["Sc", 0.7825, 0.083, 0.8209], ["Sc", 0.8089, 0.379, 0.8754], ["N", 0.7322, 0.6628, 0.8433], ["O", 0.5889, 0.2968, 0.8562], ["O", 0.994, 0.5188, 0.6668], ["O", 0.6747, 0.8604, 0.6652], ["O", 0.6994, 0.1803, 0.8976], ["Sc", 0.1195, 0.0791, 0.8183], ["O", 0.0853, 0.9182, 0.7825], ["O", 0.4196, 0.617, 0.8336], ["O", 0.3332, 0.6641, 0.6668], ["Sc", 0.35, 0.2652, 0.7585], ["O", 0.1817, 0.8417, 0.9641], ["Sc", 0.1549, 0.1633, 0.6966], ["O", 0.6787, 0.331, 0.9625], ["Sc", 0.7977, 0.5382, 0.7599], ["O", 0.0031, 0.0087, 0.6658], ["O", 0.3562, 0.671, 0.7279], ["O", 0.4836, 0.9937, 0.6662], ["Sc", 0.3215, 0.8087, 0.6972], ["O", 0.3298, 0.1794, 0.9605], ["Sc", 0.585, 0.4957, 0.8742], ["Sc", 0.3446, 0.5095, 0.697], ["O", 0.8316, 0.67, 0.962], ["O", 0.3442, 0.8442, 0.8493], ["Sc", 0.3288, 0.8204, 0.9346], ["O", 0.7194, 0.5102, 0.9046], ["O", 0.8198, 0.6858, 0.6675], ["O", 0.9075, 0.9865, 0.8309], ["O", 0.2069, 0.8746, 0.9064], ["Al", 0.1172, 0.9024, 0.7429], ["Sc", 0.1418, 0.7364, 0.8716], ["Sc", 0.9798, 0.1282, 0.9299], ["O", 0.0123, 0.0014, 0.9622], ["Al", 0.3585, 0.3511, 0.9433], ["O", 0.4586, 0.4342, 0.7909], ["Sc", 0.44, 0.7252, 0.8758], ["Sc", 0.6338, 0.484, 0.6972], ["N", 0.1223, 0.4495, 0.7895], ["Sc", 0.6615, 0.0229, 0.6923], ["O", 0.3501, 0.1383, 0.7997], ["O", 0.8297, 0.1798, 0.667], ["O", 0.3248, 0.1625, 0.6678], ["O", 0.7423, 0.3742, 0.7885]]}, "structure_after_r2scan": {"lattice_angstrom": [[9.228, 5.328, 0.0], [-9.228, 5.328, 0.0], [0.0, 0.0, 43.574]], "sites_fractional": [["Si", 0.9992, 0.5036, 0.6294], ["Si", 0.1676, 0.8326, 0.6294], ["Si", 0.0, 0.0019, 0.6281], ["Si", 0.1676, 0.3344, 0.6301], ["Si", 0.332, 0.6649, 0.6288], ["Si", 0.3308, 0.1663, 0.6295], ["Si", 0.4964, 0.4986, 0.6285], ["Si", 0.6661, 0.8375, 0.628], ["Si", 0.4958, 0.9987, 0.628], ["Si", 0.6601, 0.3294, 0.6303], ["Si", 0.8286, 0.6691, 0.6291], ["Si", 0.8337, 0.1699, 0.6291], ["C", 0.1665, 0.6669, 0.6144], ["C", 0.331, 0.0005, 0.6146], ["C", 0.1662, 0.168, 0.6147], ["C", 0.3315, 0.4995, 0.6144], ["C", 0.4975, 0.8331, 0.6144], ["C", 0.4974, 0.3323, 0.6147], ["C", 0.6635, 0.6679, 0.6147], ["C", 0.8341, 0.0032, 0.6141], ["C", 0.6646, 0.1662, 0.6149], ["C", 0.8287, 0.4998, 0.6159], ["C", 0.9994, 0.833, 0.6152], ["C", 0.0008, 0.3362, 0.6156], ["Si", 0.1667, 0.6665, 0.5713], ["Si", 0.3327, 0.0, 0.5712], ["Si", 0.1669, 0.1672, 0.5713], ["Si", 0.3327, 0.4996, 0.5712], ["Si", 0.4994, 0.833, 0.5711], ["Si", 0.4995, 0.3328, 0.5714], ["Si", 0.666, 0.6667, 0.5712], ["Si", 0.8336, 0.0009, 0.571], ["Si", 0.6662, 0.1667, 0.5714], ["Si", 0.832, 0.4997, 0.5718], ["Si", 0.0, 0.8329, 0.5714], ["Si", 0.0005, 0.3339, 0.5717], ["C", 0.1667, 0.5, 0.5568], ["C", 0.3333, 0.8333, 0.5568], ["C", 0.1667, 1.0, 0.5568], ["C", 0.3333, 0.3333, 0.5568], ["C", 0.5, 0.6667, 0.5568], ["C", 0.5, 0.1667, 0.5568], ["C", 0.6667, 0.5, 0.5568], ["C", 0.8333, 0.8333, 0.5568], ["C", 0.6667, 1.0, 0.5568], ["C", 0.8333, 0.3333, 0.5568], ["C", 0.0, 0.6667, 0.5568], ["C", 0.0, 0.1667, 0.5568], ["Si", 0.1667, 0.5, 0.5133], ["Si", 0.3333, 0.8333, 0.5133], ["Si", 0.1667, 1.0, 0.5133], ["Si", 0.3333, 0.3333, 0.5133], ["Si", 0.5, 0.6667, 0.5133], ["Si", 0.5, 0.1667, 0.5133], ["Si", 0.6667, 0.5, 0.5133], ["Si", 0.8333, 0.8333, 0.5133], ["Si", 0.6667, 1.0, 0.5133], ["Si", 0.8333, 0.3333, 0.5133], ["Si", 0.0, 0.6667, 0.5133], ["Si", 0.0, 0.1667, 0.5133], ["C", 0.1667, 0.6667, 0.4989], ["C", 0.3333, 0.0, 0.4989], ["C", 0.1667, 0.1667, 0.4989], ["C", 0.3333, 0.5, 0.4989], ["C", 0.5, 0.8333, 0.4989], ["C", 0.5, 0.3333, 0.4989], ["C", 0.6667, 0.6667, 0.4989], ["C", 0.8333, 0.0, 0.4989], ["C", 0.6667, 0.1667, 0.4989], ["C", 0.8333, 0.5, 0.4989], ["C", 0.0, 0.8333, 0.4989], ["C", 0.0, 0.3333, 0.4989], ["Si", 0.1667, 0.6667, 0.4555], ["Si", 0.3333, 0.0, 0.4555], ["Si", 0.1667, 0.1667, 0.4555], ["Si", 0.3333, 0.5, 0.4555], ["Si", 0.5, 0.8333, 0.4555], ["Si", 0.5, 0.3333, 0.4555], ["Si", 0.6667, 0.6667, 0.4555], ["Si", 0.8333, 0.0, 0.4555], ["Si", 0.6667, 0.1667, 0.4555], ["Si", 0.8333, 0.5, 0.4555], ["Si", 0.0, 0.8333, 0.4555], ["Si", 0.0, 0.3333, 0.4555], ["C", 1.0, 0.5, 0.4412], ["C", 0.1667, 0.8333, 0.4412], ["C", 0.0, 0.0, 0.4412], ["C", 0.1667, 0.3333, 0.4412], ["C", 0.3333, 0.6667, 0.4412], ["C", 0.3333, 0.1667, 0.4412], ["C", 0.5, 0.5, 0.4412], ["C", 0.6667, 0.8333, 0.4412], ["C", 0.5, 1.0, 0.4412], ["C", 0.6667, 0.3333, 0.4412], ["C", 0.8333, 0.6667, 0.4412], ["C", 0.8333, 0.1667, 0.4412], ["Si", 1.0, 0.5, 0.3978], ["Si", 0.1667, 0.8333, 0.3978], ["Si", 0.0, 0.0, 0.3978], ["Si", 0.1667, 0.3333, 0.3978], ["Si", 0.3333, 0.6667, 0.3978], ["Si", 0.3333, 0.1667, 0.3978], ["Si", 0.5, 0.5, 0.3978], ["Si", 0.6667, 0.8333, 0.3978], ["Si", 0.5, 1.0, 0.3978], ["Si", 0.6667, 0.3333, 0.3978], ["Si", 0.8333, 0.6667, 0.3978], ["Si", 0.8333, 0.1667, 0.3978], ["C", 0.1667, 0.6667, 0.3833], ["C", 0.3333, 0.0, 0.3833], ["C", 0.1667, 0.1667, 0.3833], ["C", 0.3333, 0.5, 0.3833], ["C", 0.5, 0.8333, 0.3833], ["C", 0.5, 0.3333, 0.3833], ["C", 0.6667, 0.6667, 0.3833], ["C", 0.8333, 0.0, 0.3833], ["C", 0.6667, 0.1667, 0.3833], ["C", 0.8333, 0.5, 0.3833], ["C", 0.0, 0.8333, 0.3833], ["C", 0.0, 0.3333, 0.3833], ["H", 0.1667, 0.6667, 0.3587], ["H", 0.3333, 0.0, 0.3587], ["H", 0.1667, 0.1667, 0.3587], ["H", 0.3333, 0.5, 0.3587], ["H", 0.5, 0.8333, 0.3587], ["H", 0.5, 0.3333, 0.3587], ["H", 0.6667, 0.6667, 0.3587], ["H", 0.8333, 0.0, 0.3587], ["H", 0.6667, 0.1667, 0.3587], ["H", 0.8333, 0.5, 0.3587], ["H", 0.0, 0.8333, 0.3587], ["H", 0.0, 0.3333, 0.3587], ["Si", 0.0022, 0.4995, 0.0015], ["Si", 0.169, 0.8317, 0.0014], ["Si", 0.002, 0.9979, 0.0002], ["Si", 0.1707, 0.3329, 0.9992], ["Si", 0.3296, 0.6613, 0.9992], ["Si", 0.3361, 0.1686, 0.9998], ["Si", 0.5036, 0.5019, 0.9995], ["Si", 0.6656, 0.8331, 0.9994], ["Si", 0.5002, 0.9968, 0.9992], ["Si", 0.6672, 0.3298, 0.9994], ["Si", 0.8347, 0.6674, 0.0008], ["Si", 0.8361, 0.1646, 0.9986], ["C", 0.1676, 0.6656, 0.0153], ["C", 0.3361, 0.0018, 0.0139], ["C", 0.1683, 0.1662, 0.0141], ["C", 0.3341, 0.4986, 0.0141], ["C", 0.4977, 0.8298, 0.0137], ["C", 0.5019, 0.3329, 0.0141], ["C", 0.6687, 0.6686, 0.0144], ["C", 0.8348, 0.9987, 0.0137], ["C", 0.6683, 0.1632, 0.0134], ["C", 0.8338, 0.499, 0.0145], ["C", 0.0021, 0.8327, 0.0146], ["C", 0.0024, 0.3311, 0.0135], ["Si", 0.167, 0.6665, 0.0581], ["Si", 0.3344, 0.0009, 0.0576], ["Si", 0.167, 0.167, 0.0576], ["Si", 0.3332, 0.4998, 0.0575], ["Si", 0.4993, 0.8323, 0.0573], ["Si", 0.5001, 0.333, 0.0575], ["Si", 0.6667, 0.667, 0.0576], ["Si", 0.8334, 0.9996, 0.0574], ["Si", 0.6669, 0.1657, 0.0572], ["Si", 0.8331, 0.4998, 0.0577], ["Si", 0.0001, 0.8331, 0.0579], ["Si", 0.0005, 0.3324, 0.0574], ["C", 0.1667, 0.5, 0.0721], ["C", 0.3333, 0.8333, 0.0721], ["C", 0.1667, 1.0, 0.0721], ["C", 0.3333, 0.3333, 0.0721], ["C", 0.5, 0.6667, 0.0721], ["C", 0.5, 0.1667, 0.0721], ["C", 0.6667, 0.5, 0.0721], ["C", 0.8333, 0.8333, 0.0721], ["C", 0.6667, 1.0, 0.0721], ["C", 0.8333, 0.3333, 0.0721], ["C", 0.0, 0.6667, 0.0721], ["C", 0.0, 0.1667, 0.0721], ["Si", 0.1667, 0.5, 0.1156], ["Si", 0.3333, 0.8333, 0.1156], ["Si", 0.1667, 1.0, 0.1156], ["Si", 0.3333, 0.3333, 0.1156], ["Si", 0.5, 0.6667, 0.1156], ["Si", 0.5, 0.1667, 0.1156], ["Si", 0.6667, 0.5, 0.1156], ["Si", 0.8333, 0.8333, 0.1156], ["Si", 0.6667, 1.0, 0.1156], ["Si", 0.8333, 0.3333, 0.1156], ["Si", 0.0, 0.6667, 0.1156], ["Si", 0.0, 0.1667, 0.1156], ["C", 0.1667, 0.6667, 0.13], ["C", 0.3333, 0.0, 0.13], ["C", 0.1667, 0.1667, 0.13], ["C", 0.3333, 0.5, 0.13], ["C", 0.5, 0.8333, 0.13], ["C", 0.5, 0.3333, 0.13], ["C", 0.6667, 0.6667, 0.13], ["C", 0.8333, 0.0, 0.13], ["C", 0.6667, 0.1667, 0.13], ["C", 0.8333, 0.5, 0.13], ["C", 0.0, 0.8333, 0.13], ["C", 0.0, 0.3333, 0.13], ["Si", 0.1667, 0.6667, 0.1734], ["Si", 0.3333, 0.0, 0.1734], ["Si", 0.1667, 0.1667, 0.1734], ["Si", 0.3333, 0.5, 0.1734], ["Si", 0.5, 0.8333, 0.1734], ["Si", 0.5, 0.3333, 0.1734], ["Si", 0.6667, 0.6667, 0.1734], ["Si", 0.8333, 0.0, 0.1734], ["Si", 0.6667, 0.1667, 0.1734], ["Si", 0.8333, 0.5, 0.1734], ["Si", 0.0, 0.8333, 0.1734], ["Si", 0.0, 0.3333, 0.1734], ["C", 1.0, 0.5, 0.1877], ["C", 0.1667, 0.8333, 0.1877], ["C", 0.0, 0.0, 0.1877], ["C", 0.1667, 0.3333, 0.1877], ["C", 0.3333, 0.6667, 0.1877], ["C", 0.3333, 0.1667, 0.1877], ["C", 0.5, 0.5, 0.1877], ["C", 0.6667, 0.8333, 0.1877], ["C", 0.5, 1.0, 0.1877], ["C", 0.6667, 0.3333, 0.1877], ["C", 0.8333, 0.6667, 0.1877], ["C", 0.8333, 0.1667, 0.1877], ["Si", 1.0, 0.5, 0.2311], ["Si", 0.1667, 0.8333, 0.2311], ["Si", 0.0, 0.0, 0.2311], ["Si", 0.1667, 0.3333, 0.2311], ["Si", 0.3333, 0.6667, 0.2311], ["Si", 0.3333, 0.1667, 0.2311], ["Si", 0.5, 0.5, 0.2311], ["Si", 0.6667, 0.8333, 0.2311], ["Si", 0.5, 1.0, 0.2311], ["Si", 0.6667, 0.3333, 0.2311], ["Si", 0.8333, 0.6667, 0.2311], ["Si", 0.8333, 0.1667, 0.2311], ["C", 0.1667, 0.6667, 0.2456], ["C", 0.3333, 0.0, 0.2456], ["C", 0.1667, 0.1667, 0.2456], ["C", 0.3333, 0.5, 0.2456], ["C", 0.5, 0.8333, 0.2456], ["C", 0.5, 0.3333, 0.2456], ["C", 0.6667, 0.6667, 0.2456], ["C", 0.8333, 0.0, 0.2456], ["C", 0.6667, 0.1667, 0.2456], ["C", 0.8333, 0.5, 0.2456], ["C", 0.0, 0.8333, 0.2456], ["C", 0.0, 0.3333, 0.2456], ["H", 0.1667, 0.6667, 0.2702], ["H", 0.3333, 0.0, 0.2702], ["H", 0.1667, 0.1667, 0.2702], ["H", 0.3333, 0.5, 0.2702], ["H", 0.5, 0.8333, 0.2702], ["H", 0.5, 0.3333, 0.2702], ["H", 0.6667, 0.6667, 0.2702], ["H", 0.8333, 0.0, 0.2702], ["H", 0.6667, 0.1667, 0.2702], ["H", 0.8333, 0.5, 0.2702], ["H", 0.0, 0.8333, 0.2702], ["H", 0.0, 0.3333, 0.2702], ["Sc", 0.6679, 0.0141, 0.9316], ["Sc", 0.9551, 0.4372, 0.8093], ["O", 0.6425, 0.3162, 0.6683], ["O", 0.5224, 0.308, 0.7277], ["Sc", 0.6625, 0.6679, 0.9375], ["O", 0.4913, 0.493, 0.666], ["O", 0.9932, 0.6098, 0.7812], ["O", 0.3103, 0.7852, 0.7838], ["Sc", 0.8302, 0.4937, 0.9412], ["Sc", 0.4562, 0.1411, 0.7001], ["Sc", 0.777, 0.8453, 0.8678], ["O", 0.7959, 0.6981, 0.7805], ["Sc", 0.9363, 0.7204, 0.8172], ["Al", 0.5464, 0.7288, 0.7398], ["Sc", 0.1682, 0.6061, 0.7575], ["O", 0.9547, 0.4834, 0.9066], ["N", 0.7024, 0.9018, 0.7261], ["O", 0.3735, 0.3659, 0.9028], ["Sc", 0.8823, 0.3561, 0.6999], ["O", 0.1699, 0.2136, 0.7842], ["O", 0.7386, 0.183, 0.7243], ["O", 0.6629, 0.8361, 0.9615], ["O", 0.0795, 0.3067, 0.9022], ["O", 0.8651, 0.2653, 0.8397], ["Sc", 0.643, 0.0379, 0.7577], ["O", 0.4957, 0.8894, 0.9036], ["O", 0.5883, 0.6767, 0.8938], ["O", 0.8431, 0.1552, 0.9604], ["O", 0.1289, 0.0935, 0.9049], ["O", 0.4956, 0.9832, 0.9611], ["O", 0.2492, 0.6397, 0.8994], ["O", 0.6322, 0.8988, 0.8511], ["Sc", 0.547, 0.0286, 0.8671], ["O", 0.181, 0.3348, 0.6679], ["O", 0.1828, 0.3313, 0.96], ["O", 0.2579, 0.3306, 0.7272], ["O", 0.2561, 0.0665, 0.7271], ["N", 0.607, 0.7993, 0.78], ["O", 0.9899, 0.0785, 0.7262], ["Sc", 0.4696, 0.8064, 0.8111], ["O", 0.1577, 0.762, 0.7268], ["Sc", 0.2879, 0.9252, 0.8084], ["Sc", 0.0527, 0.2655, 0.7537], ["Sc", 0.8438, 0.9084, 0.7612], ["O", 0.9453, 0.8166, 0.7249], ["O", 0.8135, 0.965, 0.9084], ["O", 0.1218, 0.8777, 0.8398], ["Sc", 0.276, 0.4062, 0.8115], ["N", 0.5044, 0.5041, 0.9607], ["O", 0.8493, 0.1014, 0.7772], ["Sc", 0.1742, 0.9905, 0.9365], ["Sc", 0.121, 0.4773, 0.929], ["O", 0.0036, 0.4989, 0.9641], ["O", 0.4765, 0.9765, 0.7227], ["Sc", 0.612, 0.6284, 0.8052], ["N", 0.566, 0.0467, 0.811], ["O", 0.0537, 0.4249, 0.7278], ["O", 0.9765, 0.574, 0.8445], ["Sc", 0.5706, 0.2466, 0.8125], ["Sc", 0.8384, 0.8733, 0.6943], ["Al", 0.202, 0.26, 0.8854], ["Sc", 0.9858, 0.6782, 0.6939], ["O", 0.306, 0.6499, 0.9615], ["N", 0.8276, 0.5061, 0.7158], ["O", 0.1736, 0.8239, 0.6671], ["O", 0.2123, 0.255, 0.8458], ["O", 0.5596, 0.5888, 0.7218], ["Sc", 0.7869, 0.0725, 0.8212], ["Sc", 0.8171, 0.3567, 0.8746], ["N", 0.7401, 0.6568, 0.8436], ["O", 0.6105, 0.3097, 0.8567], ["O", 0.9966, 0.5157, 0.6668], ["O", 0.6766, 0.8579, 0.6653], ["O", 0.6987, 0.1614, 0.8962], ["Sc", 0.124, 0.0709, 0.8184], ["O", 0.0914, 0.9123, 0.7821], ["O", 0.425, 0.6067, 0.8332], ["O", 0.3349, 0.6608, 0.6668], ["Sc", 0.3555, 0.2578, 0.7583], ["O", 0.1809, 0.8379, 0.9639], ["Sc", 0.1567, 0.159, 0.6962], ["O", 0.6756, 0.3281, 0.9625], ["Sc", 0.8008, 0.5275, 0.7599], ["O", 0.002, 0.0054, 0.6659], ["O", 0.3623, 0.6683, 0.7276], ["O", 0.4867, 0.9919, 0.6662], ["Sc", 0.3257, 0.8057, 0.6972], ["O", 0.3295, 0.1773, 0.9607], ["Sc", 0.595, 0.4931, 0.875], ["Sc", 0.3471, 0.5051, 0.6969], ["O", 0.8331, 0.6679, 0.9628], ["O", 0.3466, 0.8305, 0.8492], ["Sc", 0.3277, 0.8143, 0.9348], ["O", 0.7208, 0.5326, 0.9087], ["O", 0.8221, 0.6812, 0.6676], ["O", 0.9118, 0.9772, 0.8313], ["O", 0.2143, 0.8753, 0.9057], ["Al", 0.1207, 0.897, 0.7425], ["Sc", 0.1478, 0.7348, 0.8711], ["Sc", 0.9813, 0.1235, 0.9301], ["O", 0.015, 0.9993, 0.9623], ["Al", 0.358, 0.3484, 0.9435], ["O", 0.4681, 0.4248, 0.791], ["Sc", 0.4349, 0.7077, 0.876], ["Sc", 0.6371, 0.4781, 0.697], ["N", 0.1314, 0.4438, 0.7893], ["Sc", 0.6653, 0.0201, 0.6925], ["O", 0.3567, 0.133, 0.8002], ["O", 0.8306, 0.1771, 0.6668], ["O", 0.325, 0.1602, 0.6675], ["O", 0.7484, 0.3619, 0.7884]]}, "definitions": "The barrier for holes is the channel's valence edge less the insulator's, and that for electrons is the insulator's conduction edge less the channel's. By our own rule, the glass's valence edge passes over one filled level for every 20 anions, which in oxides usually puts it 0.2 to 0.7 eV under the highest, and with nitrogen can put it further. Its conduction edge passes over up to as many empty levels that are spread over fewer than ten atoms.", "run_times": ["r²SCAN and HSE06 on the channel's crystal (8 atoms): 8 s on 16 vCPUs (Intel Xeon).", "melt, quench and vibrations of the glass with PET-MAD, 6 runs (107 atoms): 1,516 to 3,002 s each on 4 vCPUs (AMD EPYC, Intel Xeon).", "r²SCAN relaxation of the glass in the DFT code, 6 runs (107 atoms): 101 to 577 s each on 16 vCPUs (AMD EPYC, Intel Xeon).", "levels of the glass in the DFT code, once with HSE06 and twice with dielectric-dependent PBE0, 6 runs (107 atoms): 241 to 368 s each on 16 vCPUs (AMD EPYC).", "melt and quench of the insulator on the channel with PET-MAD, 10 runs (279 atoms): 813 to 1,765 s each on 16 vCPUs (AMD EPYC, Intel Xeon).", "r²SCAN relaxation of the stack in the DFT code, 10 runs (375 atoms): 163 to 303 s each on 16 vCPUs (AMD EPYC, Intel Xeon)."]}